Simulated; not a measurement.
{"film": "amorphous In–Ga–Zn oxide (In:Ga:Zn = 4:1:1)", "defect": "an oxygen vacancy", "method": "Plane-wave PAW DFT in VASP 6.6.1, with the potentials In_d, Ga_d_GW, Zn, O and H, at 450 eV, in a periodic amorphous cell of about 72 metal atoms, made self-consistent at the one k-point (¼, ¼, ¼). Each run begins with a rough one in PBEsol, which in a charged cell gives a BRMIX warning, as it starts from neutral atoms. Every run is a single point at a structure that r²SCAN relaxed in our DFT code, in a cell that a learned potential had quenched. A defect's structure is a minimum from a search about one site. It needn't be the lowest there, nor its charge the stable one. The cell has one defect for about 100 O, and a uniform background cancels any charge. Its O are matched to the perfect film's by the least movement, which also names any vacant site, and a distance from the defect is from the nearest of that site and its H. The O K edge is the absorption of X-rays by one O's 1s electron, in the dipole approximation, as the mean of three polarisations. The cell is made self-consistent, without spin, with a whole 1s electron or half of one taken from that O and from the cell, in the meta-GGA r²SCAN or LAK. With that density held, the empty levels are found at four special k-points. A line's energy is its level, plus the cost in total energy of the whole hole in the same functional, plus one constant for each method, which puts crystalline ZnO's highest peak at 537.6 eV, the median of seven published spectra, which span 1.1 eV. Lines are Gaussians, 1 eV wide at half height, and there are no vibrations or excitations of a second electron. Everything is for 528 to 548 eV. The edge is where the cross-section first reaches 0.25 Mb, the mean energy is weighted by it, and a peak is a maximum that stands out by 3% of the highest. An initial-state shift is the depth of r²SCAN's 1s level with no hole, less the mean in the perfect cell. For that, the levels of the half of the atoms that lie furthest from the defect are aligned with the perfect cell's. The O is the hydroxyl's, or at a vacancy the one within 4 Å whose level the vacancy changes most, up or down. It's compared with the O at the same site of the perfect film. A film's spectrum would be the mean over all its O. In, Ga and Zn count as bonded to O within 2.65, 2.35 and 2.5 Å, and to H within 2.45, 2.2 and 2.25, and H to O within 1.3.", "film's_making": "The film is modelled by 7 cubic, periodic and stoichiometric cells of 174 atoms, with no surface and no hydrogen of their own. A learned potential cooled each from a melt, at 10 K/ps from 1,900 to 700 K, at no pressure. 1 more of this film's cells was dropped for beginning to crystallise. r²SCAN relaxed the cells to zero pressure, though a cube keeps a shear stress of about 1 GPa, and aged them: it put a vacancy (neutral, and +2) or a proton at each O, or a hydride beside each metal atom, relaxed, undid that and relaxed again, and kept any form that was over 0.04 eV lower with no O–O or metal–metal bond. A wider search can still find lower ones. A sputtered or ALD film isn't made so, and its structure may differ.", "known_errors": "At three sites in r²SCAN with a whole hole, a 3×3×3 mesh in place of the four k-points changed the cross-section by 1% on average, and moved the edge and peaks by at most 0.1 eV, though a faint peak can come or go. No larger cell was tried, and no second code has repeated a spectrum.", "lab_check": "Six measured peaks of crystalline β-Ga₂O₃, In₂O₃ and Mg(OH)₂ were compared with our nearest ones. On the scale that we had fixed beforehand, from the highest peaks of ZnO and MgO, r²SCAN's with a whole hole were 1.0 eV off on average, or 30% of the peaks' spacing, which misses our bar of 15%. That matched different peaks of MgO, so after seeing the spectra we set the scale here on ZnO alone. On it the miss is 0.5 eV (15%) with a whole hole in either functional, which is no fresh test. Half a hole does as well on the oxides, but gives no separate first peak in the hydroxide. The heights weren't checked, and we found no measured spectrum of a film like these or of a defect.", "series": "O K edges: oxygen vacancies in amorphous In–Ga–Zn oxide (In:Ga:Zn = 4:1:1)", "cell": {"name": "cell 6, site 173", "atoms_with_no_defect": "In48 Ga12 Zn12 O102", "side_Å": 13.17, "film's_density_g/cm³": 6.37}, "charge": "0", "metals_about_the_vacant_site_in_the_perfect_film": "In2Ga", "atoms_within_4_Å_of_the_defect_or_described_below,_by_their_numbers_in_this_cell,_xyz_in_Å": "the vacant site: 0.00 0.00 0.00; In 29: -0.35 -0.77 1.04; In 42: -0.07 1.85 -0.26; Ga 51: 0.47 -0.36 -2.49; O 114: 1.05 1.29 -1.96; O 97: -1.36 -2.48 -0.16; O 100: -1.36 -0.41 -2.60; O 152: 1.69 2.29 0.85; O 96: -1.95 2.02 -1.34; Zn 70: 2.90 0.83 0.77; O 166: 0.33 -0.02 3.14; O 79: 1.90 -1.44 -2.15; O 126: 0.47 -2.68 1.75; O 128: -2.75 0.01 1.75; O 104: 3.07 -1.08 0.97; In 23: -2.21 -2.46 -2.06; O 129: -0.69 3.86 0.30", "about_this_form": ["The perfect film here is a lower form of the cell, to which the search for this defect led."], "O": "atom 114", "is": "the most changed O within 4 Å", "neighbours_(and_how_many_O_each_metal_has)": "Ga at 1.82 Å (4 O), In at 2.08 Å (5 O), In at 2.11 Å (4 O)", "from_the_defect_Å": 2.57, "in_the_perfect_film": "Ga at 1.85 Å (4 O), In at 2.02 Å (5 O), In at 2.09 Å (5 O)", "moved_from_there_Å": 0.07, "initial-state_shift_in_r²SCAN_eV": -0.16, "of_which_the_change_from_the_perfect_film_eV": 0.39, "absorption_in_the_perfect_film": {"cross-section_in_Mb_at_every_0.5_eV_from_528_eV": {"r²SCAN, whole hole": "0.00 0.00 0.00 0.00 0.01 0.02 0.07 0.14 0.28 0.44 0.56 0.66 0.74 0.79 0.70 0.60 0.67 0.81 0.95 0.96 0.88 0.81 0.77 0.78 0.75 0.65 0.51 0.44 0.41 0.39 0.36 0.31 0.27 0.25 0.27 0.31 0.31 0.28 0.28 0.30 0.33", "r²SCAN, half a hole": "0.00 0.00 0.00 0.01 0.02 0.05 0.10 0.18 0.30 0.42 0.53 0.55 0.63 0.75 0.71 0.67 0.68 0.81 0.97 1.07 1.03 0.92 0.94 1.03 1.06 0.89 0.72 0.63 0.57 0.52 0.45 0.39 0.34 0.33 0.36 0.37 0.34 0.32 0.31 0.34 0.37", "LAK, whole hole": "0.00 0.00 0.00 0.00 0.01 0.03 0.07 0.16 0.29 0.43 0.54 0.66 0.75 0.79 0.67 0.58 0.65 0.79 0.94 0.94 0.84 0.75 0.72 0.74 0.72 0.64 0.51 0.43 0.40 0.39 0.36 0.31 0.27 0.25 0.28 0.31 0.30 0.28 0.28 0.29 0.32"}, "peaks_in_eV_(and_Mb)": {"r²SCAN, whole hole": "534.4 (0.79), 537.2 (0.98), 545.7 (0.31)", "r²SCAN, half a hole": "534.5 (0.75), 537.6 (1.08), 539.8 (1.07), 545.3 (0.37)", "LAK, whole hole": "534.4 (0.79), 537.2 (0.96), 545.6 (0.31)"}, "edge_eV": {"r²SCAN, whole hole": 531.9, "r²SCAN, half a hole": 531.78, "LAK, whole hole": 531.86}, "mean_energy_eV": {"r²SCAN, whole hole": 538.57, "r²SCAN, half a hole": 538.91, "LAK, whole hole": 538.55}}, "absorption_with_the_defect": {"cross-section_in_Mb_at_every_0.5_eV_from_528_eV": {"r²SCAN, whole hole": "0.00 0.00 0.00 0.00 0.01 0.04 0.07 0.14 0.37 0.67 0.73 0.56 0.50 0.61 0.85 0.90 0.82 0.87 0.92 0.82 0.81 0.89 0.83 0.69 0.60 0.53 0.46 0.41 0.37 0.32 0.27 0.26 0.26 0.27 0.28 0.28 0.28 0.28 0.29 0.30 0.33", "r²SCAN, half a hole": "0.00 0.00 0.00 0.01 0.04 0.06 0.10 0.21 0.41 0.63 0.67 0.54 0.43 0.52 0.82 0.99 0.92 0.95 0.95 0.95 1.06 1.13 1.07 0.93 0.81 0.73 0.64 0.58 0.49 0.38 0.34 0.33 0.33 0.34 0.33 0.32 0.31 0.31 0.32 0.34 0.36", "LAK, whole hole": "0.00 0.00 0.00 0.00 0.01 0.04 0.08 0.15 0.38 0.65 0.67 0.53 0.53 0.67 0.83 0.81 0.80 0.89 0.90 0.78 0.76 0.84 0.79 0.67 0.58 0.50 0.44 0.40 0.37 0.31 0.26 0.26 0.27 0.27 0.28 0.29 0.28 0.27 0.28 0.30 0.32"}, "peaks_in_eV_(and_Mb)": {"r²SCAN, whole hole": "532.8 (0.75), 535.3 (0.92), 536.9 (0.92), 538.5 (0.89)", "r²SCAN, half a hole": "532.8 (0.68), 535.5 (0.99), 538.5 (1.13)", "LAK, whole hole": "532.7 (0.70), 535.1 (0.84), 536.8 (0.92), 538.6 (0.84)"}, "edge_eV": {"r²SCAN, whole hole": 531.79, "r²SCAN, half a hole": 531.62, "LAK, whole hole": 531.76}, "mean_energy_eV": {"r²SCAN, whole hole": 538.31, "r²SCAN, half a hole": 538.58, "LAK, whole hole": 538.3}}, "change_from_the_perfect_film_eV": {"edge": {"r²SCAN, whole hole": -0.11, "r²SCAN, half a hole": -0.16, "LAK, whole hole": -0.1}, "mean energy": {"r²SCAN, whole hole": -0.26, "r²SCAN, half a hole": -0.33, "LAK, whole hole": -0.25}}, "run_times": ["r²SCAN ground state, with core levels and field gradients, in VASP, 2 runs (173 to 174 atoms): 668 to 749 s each on 16 vCPUs (AMD EPYC, Intel Xeon).", "r²SCAN single point with a core hole, and its absorption at that density, in VASP, 2 runs (173 to 174 atoms): 2,537 to 3,612 s each on 16 vCPUs (AMD EPYC, Intel Xeon).", "r²SCAN single point with half a core hole, and its absorption at that density, in VASP, 2 runs (173 to 174 atoms): 2,081 to 2,962 s each on 16 vCPUs (Intel Xeon).", "LAK single point with a core hole, and its absorption at that density, in VASP, 2 runs (173 to 174 atoms): 1,878 to 3,309 s each on 16 vCPUs (AMD EPYC, Intel Xeon).", "LAK ground state, with core levels and field gradients, in VASP, 2 runs (173 to 174 atoms): 540 to 1,093 s each on 16 vCPUs (AMD EPYC, Intel Xeon)."]}